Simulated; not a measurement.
{"formula": "VRhPt2", "space_group": "Amm2", "property": "electric field gradients and quadrupole couplings", "method": {"name": "r²SCAN", "program": "dft", "known_error": "These runs use the DFT code's usual PAW data, as the ground state did."}, "notes": ["The gradients are for atoms at rest. Vzz is the tensor's principal value of largest size. A coupling is the size of eQVzz/h, for the isotope's tabulated quadrupole moment Q (Stone, IAEA, INDC(NDS)-0833, 2021). A site's number counts its element's sites in the structure's order.", "Spin–orbit coupling is left out, which can move the gradients at and beside Pt. In our tests it moved some heavy elements' by next to nothing, and Bi's in Bi₂Se₃ by over half.", "The gradients are those of the magnetic state, whose order, uneven filling of the orbitals or slight distortion can give a site a gradient or an asymmetry that the structure's symmetry forbids. Where it makes a site's atoms differ, the largest is given. An NQR line leaves out the hyperfine field of that order, which would split it.", "The remaining notes are on the crystal's structure and ground state.", "r²SCAN can give a metal moments that are too large, or that the real one lacks, and can choose the wrong order."], "caution": "Some of these results are doubtful; see the notes after them.", "structure": {"cell": {"a": 4.389, "b": 5.497, "c": 9.47}, "sites": [["V", "2a", 0, 0, 0], ["V", "2b", 0.5, 0, 0.3302], ["Rh", "4d", 0, 0.2478, 0.251], ["Pt", "2a", 0, 0, 0.4962], ["Pt", "2b", 0.5, 0, 0.8325], ["Pt", "4e", 0.5, 0.2459, 0.0825]], "relaxed_in": "r²SCAN", "starting_structure": "a calculated one from the Open Quantum Materials Database"}, "values": {"sites": {"V1": {"Vzz_1e21_V_per_m2": -1.44, "asymmetry": 0.04, "isotope": "51V", "quadrupole_coupling_size_MHz": 1.81, "highest_NQR_line_MHz": 0.388}, "V2": {"Vzz_1e21_V_per_m2": -1.27, "asymmetry": 0.36, "isotope": "51V", "quadrupole_coupling_size_MHz": 1.6, "highest_NQR_line_MHz": 0.338}, "Rh": {"Vzz_1e21_V_per_m2": 3.04, "asymmetry": 0.03}, "Pt1": {"Vzz_1e21_V_per_m2": 6.02, "asymmetry": 0.33, "Vzz_axis": "along b (towards a neighbouring V)"}, "Pt2": {"Vzz_1e21_V_per_m2": 4.69, "asymmetry": 0.38, "Vzz_axis": "along b (towards a neighbouring V)"}, "Pt3": {"Vzz_1e21_V_per_m2": 5.51, "asymmetry": 0.22, "Vzz_axis": "towards a neighbouring V"}}}, "ground_state": {"method": "r²SCAN", "program": "dft", "energy_above_hull_meV_per_atom": 18, "magnetic_order": "ferrimagnetic"}, "notes_on_the_results": {"notes": ["By Löwdin's projections in the DFT code, Pt1's d orbitals hold 8.90 electrons, and dxy + dx²−y² − (dxz + dyz)/2 − dz² is 0.00, with z along the axis of Vzz; Pt2's d orbitals hold 8.90 electrons, and dxy + dx²−y² − (dxz + dyz)/2 − dz² is −0.01, with z along the axis of Vzz; Pt3's d orbitals hold 8.91 electrons, and dxy + dx²−y² − (dxz + dyz)/2 − dz² is −0.01, with z along the axis of Vzz. These counts move charge from anions to cations, so they compare only between sites with like neighbours, and to about 0.03 electron. A positive imbalance makes Vzz more positive, but uneven p orbitals, which aren't counted, often outweigh it.", "The gradient at Pt1, Pt2 and Pt3 is what is left of large parts that cancel.", "At V1, V2 and Rh, a coarser mesh of k-points may change the gradient by up to a quarter, or by 0.04 × 10²¹ V/m² where it is small.", "We haven't compared a gradient at Pt1, Pt2 and Pt3 with measurement, so the known error doesn't cover it."]}, "run_times": {"this_property": ["r²SCAN single point with electric field gradients (8 atoms, 3,744 k-points, spin-polarised): 3.2 min on 16 vCPUs (Intel Xeon).", "r²SCAN single point with electric field gradients on a coarser k-mesh as a check (8 atoms, 1,728 k-points, spin-polarised): 2.9 min on 16 vCPUs (Intel Xeon).", "r²SCAN single point (8 atoms, 768 k-points, spin-polarised): 2.3 min on 16 vCPUs (Intel Xeon).", "Together these used 2.3 vCPU-hours."]}}